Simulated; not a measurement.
{"formula": "KScGeSe3", "space_group": "P2_1/m", "property": "spin–orbit splittings at the band edges", "method": {"name": "r²SCAN with spin–orbit coupling", "program": "dft", "known_error": "In our tests on 11 semiconductors with no atom heavier than tellurium, r²SCAN's split-off energies were typically 5% under the measured ones (in Carrier and Wei, arXiv:cond-mat/0403409), while its gaps are usually too narrow, and its spin splittings have had only one test against measurement (Sakano et al., arXiv:1205.3005)."}, "notes": ["The bands, and so the gap, were made self-consistent with spin–orbit coupling, with no atom moved.", "The crystal has an inversion, which with time reversal keeps every level twofold, so no band's spins are split.", "Coordinates of k are in the reciprocal axes of the conventional cell.", "The remaining notes are on the crystal's structure and ground state.", "The gap in r²SCAN+rVV10 is typically 20 to 30% too narrow, by our tests."], "values": {"r²SCAN_gap_without_the_coupling_eV": 1.24, "r²SCAN_gap_with_the_coupling_eV": 1.23, "valence_top_at": "near k = (0.5, 0.08, −0.5)", "conduction_bottom_at": "Γ", "valence_spin_splitting_meV": 0, "valence_spin_splitting_coefficient_α_eV_Å": 0, "conduction_spin_splitting_meV": 0, "conduction_spin_splitting_coefficient_α_eV_Å": 0}, "structure": {"cell": {"a": 8.377, "b": 3.883, "c": 10.527, "beta": 109.78}, "sites": [["K", "2e", 0.2244, 0.25, 0.2716], ["Sc", "2e", 0.6302, 0.25, 0.1545], ["Ge", "2e", 0.1294, 0.25, 0.5571], ["Se", "2e", 0.123, 0.25, 0.7868], ["Se", "2e", 0.6047, 0.25, 0.8955], ["Se", "2e", 0.6579, 0.25, 0.4228]], "relaxed_in": "r²SCAN+rVV10", "starting_structure": "a calculated one from the Open Quantum Materials Database"}, "ground_state": {"method": "r²SCAN+rVV10", "program": "dft", "energy_above_hull_meV_per_atom": 3, "magnetic_order": "none"}, "notes_on_the_results": {"notes": ["Without the coupling, neither edge is a threefold level that lies clear of the other bands, so no split-off energy is given."]}, "run_times": {"this_property": ["r²SCAN single point, 2 runs (12 atoms): 14 s (30 k-points) and 29 s (120 k-points) on 4 vCPUs (Intel Xeon).", "r²SCAN single point with band energies (12 atoms, 30 k-points, bands at 69 k-points): 7 s on 16 vCPUs (AMD EPYC).", "r²SCAN single point with band energies, 2 runs (12 atoms, 30 k-points): 17 s (bands at 15 k-points) and 20 s (bands at 26 k-points) on 4 vCPUs (Intel Xeon).", "r²SCAN+SOC single point with band energies (12 atoms, 30 k-points, with a search for the band edges over many further k-points): 31 s on 16 vCPUs (Intel Xeon).", "Together these used 15 vCPU-minutes."]}}